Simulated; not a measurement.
{"conductor": "NiSi (MnP type)", "space_group": "Pnma", "grain_boundary": "asymmetric 104° boundary (2 -3 5)/(-1 0 -1)", "series": ["Asymmetric high-angle grain boundaries in NiSi (MnP type)"], "method_of_the_energies": "Plane-wave PAW DFT in our DFT code, at 0 K, without vibrations or spin–orbit coupling. The periodic cell has 320 atoms, and two boundaries about 15 Å apart, which an inversion makes alike. r²SCAN relaxed its atoms (to 0.015 eV/Å, on a coarser mesh, and without the program's test for saddles) and its third vector. The energies are single points on a mesh of 16 k-points in the whole zone, in a single layer along the normal, with a Gaussian smearing of 0.15 eV extrapolated to none, and with the search for lower electronic states on. Those in PBEsol and RPBE are on r²SCAN's structures, scaled evenly to each method's own bulk volume. The plane waves fade out smoothly around 480 eV in r²SCAN, 450 eV in PBEsol and 450 eV in RPBE. The boundary's energy is the excess over the perfect crystal, on the same k-points in the plane, so that much of their error cancels.", "method_of_the_resistance": "Landauer transmission at zero bias between two semi-infinite perfect crystals, from plane-wave PAW DFT in our DFT code, in r²SCAN, PBEsol and LAK (the meta-GGA of Lebeda, Aschebrock and Kümmel), all on one structure. The junction's potential comes from a slab of 481 atoms, with about 15 Å or more of each crystal, k-points that span 38 Å or more, a Gaussian smearing of 0.1 eV and no search for lower electronic states. Each crystal's potential comes from a bulk run of its own. The plane waves fade out smoothly around 480 eV in r²SCAN, 360 eV in PBEsol and 570 eV in LAK. The conductance per area, G, is averaged over the electrons' energies at 300 K, with the atoms at rest, and is summed over 38 inequivalent k-points in r²SCAN, on a fixed mesh of 12×6. With G₁ and G₂ the perfect crystals' ballistic conductances, the specific resistance is 1/G − (1/G₁ + 1/G₂)/2, a formula that takes the arriving electrons' directions to be randomised. 1 fΩ m² is 10⁻¹⁵ Ω m². The junction is one boundary of the periodic cell, cut midway to the next on each side, and not relaxed again. The program's second, refined self-consistent run was left out.", "structure_found_by": "Learned potentials only proposed the structures. 4 independent searches, and one more from their best, made 5,512 trials on the learned PET-MAD-XS, many with annealing, that varied the grains' slide and the boundary's number of atoms, and exchanged unlike atoms, at the crystal's own composition. The learned PET-MAD ranked the best, and another learned potential annealed the lowest again. r²SCAN relaxed 23 candidates, and this is the lowest that ended soundly, as the relaxation's mesh ranked them. No larger repeat was tried, and the search kept the boundary to a layer about 10 Å thick.", "tests": "These tests began from our usual meshes, which have a single layer of k-points along the normal. We tested one randomly drawn high-angle boundary in each of nine conductors, in r²SCAN. Grains about 1.7 times as thick changed the energy by at most 3%. Outside MoSi2, they changed the resistance by 4% in Cu and by under 2% in the rest. In six, 18 Å of each crystal in place of 11, and a finer sum over k-points, each changed the resistance by under 1%. MoSi2's changed by 7% with a longer slab and by 2% with a finer sum. Searches twice as long, from other seeds, changed the energy by at most 1.9% for eight boundaries in elemental metals and eight in compounds, but two of their resistances by 5 and 9%. For one boundary each in CoAl, RhAl, IrAl, NiSi and NiSi2, 22 Å of each crystal in place of 15 changed the resistance by at most 0.4%, though a crystal's potential had strayed by up to 0.5 eV. On 15 ordered grain boundaries in 11 conductors, 25 Å of each crystal in the slab changed the resistance by at most 0.5%. As a second code, SIESTA with TBtrans repeated 21 of our smaller general boundaries and faults in PBEsol, on the same structures and by the same formula. Of those, 9 had guests, and all were drawn at random. Our DFT code's whole resistance differed from SIESTA's by a median 0.9%, and by at most 19%.", "lab_check": "We found no usable measurement of the resistance of a boundary or fault in such a compound. On elemental metals' clean boundaries this method missed its lab check, as in earlier studies, since real polycrystals resisted up to several times as much. These energies haven't been compared with measurements.", "geometry": {"chosen": "At random, from the boundaries with unlike planes on the two sides that fit a small periodic cell, are turned by over 15° and lie over 10° from a symmetric one. It stands for a general boundary, but isn't a draw from a real film's.", "lower grain": {"plane": "(2 -3 5)", "along_x": "[1 -1 -1]"}, "upper grain": {"plane": "(-1 0 -1)", "along_x": "[1 -1 -1]"}, "disorientation_deg": 104, "that_smallest_equivalent_rotation's_axis_from_the_boundary's_normal_deg": 90, "largest_strain_of_either_grain_in_the_plane_percent": 0.02, "r²SCAN_lattice_constants_A": [5.111, 3.345, 5.569]}, "doubts": ["Some of these results are doubtful; see the notes after them."], "energy_J_m2": {"r²SCAN": 0.93, "PBEsol": 0.95, "RPBE": 0.83}, "resistance": {"r²SCAN": {"specific_resistance_fOhm_m2": 1.94, "conductance_per_fOhm_m2": 0.2775, "perfect_crystal's_ballistic_conductance_per_fOhm_m2": {"lower grain": 0.578, "upper grain": 0.624}, "percent_of_channels_reflected": {"lower grain": 52.0, "upper grain": 55.5}, "percent_that_must_reflect_for_want_of_a_channel_at_the_same_wavevector_of_this_cell": {"lower grain": 2.0, "upper grain": 9.0}, "change_in_the_resistance_on_every_other_k_point_percent": -1.6}, "PBEsol": {"specific_resistance_fOhm_m2": 1.85, "conductance_per_fOhm_m2": 0.286, "perfect_crystal's_ballistic_conductance_per_fOhm_m2": {"lower grain": 0.584, "upper grain": 0.632}, "percent_of_channels_reflected": {"lower grain": 51.0, "upper grain": 54.8}, "percent_that_must_reflect_for_want_of_a_channel_at_the_same_wavevector_of_this_cell": {"lower grain": 2.0, "upper grain": 10.0}, "change_in_the_resistance_on_every_other_k_point_percent": -0.5}, "LAK": {"specific_resistance_fOhm_m2": 2.01, "conductance_per_fOhm_m2": 0.271, "perfect_crystal's_ballistic_conductance_per_fOhm_m2": {"lower grain": 0.574, "upper grain": 0.617}, "percent_of_channels_reflected": {"lower grain": 52.8, "upper grain": 56.1}, "percent_that_must_reflect_for_want_of_a_channel_at_the_same_wavevector_of_this_cell": {"lower grain": 2.0, "upper grain": 9.0}, "change_in_the_resistance_on_every_other_k_point_percent": -1.1}}, "its_range_across_methods_as_percent_of_their_mean": 8.3, "resistivity_that_one_such_boundary_across_a_line_every_10_nm_would_add_uOhm_cm": {"r²SCAN": 19.4, "PBEsol": 18.5, "LAK": 20.1}, "resistance_over_that_of_a_wall_that_scatters_every_electron_at_random": {"r²SCAN": 1.2, "PBEsol": 1.1, "LAK": 1.2}, "copper_by_the_same_methods": {"of": "the mean of six asymmetric high-angle grain boundaries", "specific_resistance_fOhm_m2": {"r²SCAN": 0.185, "PBEsol": 0.184, "LAK": 0.19}, "this_one's_over_that": {"r²SCAN": 10, "PBEsol": 10, "LAK": 11}}, "another_form_of_this_boundary": {"about": "In r²SCAN, the highest form on which one of the searches ended, as the relaxation's mesh ranked them.", "energy_J_m2": 1.05, "specific_resistance_fOhm_m2": 1.79}, "the_boundary": {"about": "In r²SCAN, against the perfect crystal with as many atoms. An atom is disturbed if its dozen or so nearest neighbours lie, as a root mean square, over 0.23 Å from their places on either side, where one of the wrong element counts as missing.", "repeat's_area_A2": 126.4, "excess_volume_A3_per_A2": 0.2, "disturbed_atoms_per_nm2": 48.3, "thickness_of_their_layer_A": 6.7, "change_in_pairs_within_2.52_A_per_nm2": {"Si–Si": 1.6, "Si–Ni": -14.2, "Ni–Ni": 7.9}, "shortest_distances_A": {"Si–Si": {"here": 2.36, "in_the_bulk": 2.65}, "Si–Ni": {"here": 2.2, "in_the_bulk": 2.26}, "Ni–Ni": {"here": 2.42, "in_the_bulk": 2.64}}, "roomiest_hole's_distance_to_its_atoms_A": {"here": 2.14, "in_the_bulk": 1.93}}, "structure": {"repeat_in_the_plane_A": [[8.2657, 0.0, 0.0], [-1.4951, 15.2944, 0.0]], "lower_crystal": {"fills_the_heights_below_A": -0.118, "vectors_A": [[8.2657, 0.0, 0.0], [-1.4951, 15.2944, 0.0], [-1.8056, -5.7854, 0.753]], "atoms_A": [["Ni", 1.234, 1.689, 2.041], ["Ni", 3.964, 3.693, -0.242], ["Ni", 5.085, 5.758, 0.972], ["Ni", 2.355, 3.754, 3.254], ["Si", 4.046, 1.32, 0.018], ["Si", 1.943, 3.712, 0.986], ["Si", 2.272, 6.127, 2.994], ["Si", 4.376, 3.735, 2.026]]}, "atoms_between_A": [["Si", 3.987, 1.336, -0.043], ["Si", 2.784, 13.958, 0.043], ["Si", 3.819, 9.485, 0.315], ["Ni", 6.954, 11.557, 0.355], ["Ni", 2.879, 11.594, 0.393], ["Si", 1.228, -0.007, 0.494], ["Ni", 0.713, 13.202, 0.641], ["Ni", 4.888, 13.264, 0.674], ["Si", 0.898, 8.214, 0.81], ["Si", 1.87, 3.713, 0.823], ["Ni", 5.028, 5.779, 0.858], ["Ni", 0.935, 5.829, 0.893], ["Si", 0.818, 10.837, 0.905], ["Ni", 7.111, 7.425, 1.256], ["Ni", 3.015, 7.48, 1.267], ["Si", 7.316, 2.39, 1.361], ["Si", 7.134, 5.033, 1.378], ["Si", 6.226, 9.554, 1.392], ["Ni", 1.781, 15.263, 1.703], ["Ni", 7.464, 0.036, 1.75], ["Si", 4.281, 3.729, 1.87], ["Si", 6.95, 13.246, 1.877], ["Ni", 5.259, 1.635, 1.91], ["Ni", 1.184, 1.71, 1.924], ["Si", 3.899, 14.583, 2.367], ["Si", 4.118, 11.941, 2.408], ["Si", 5.095, 7.439, 2.442], ["Ni", 0.018, 9.507, 2.602], ["Ni", 4.207, 9.558, 2.608], ["Si", 1.124, 13.292, 2.928], ["Si", 2.146, 6.17, 2.929], ["Ni", 2.059, 11.169, 2.934], ["Ni", 6.234, 11.22, 2.943], ["Ni", 6.326, 3.699, 3.064], ["Ni", 2.243, 3.789, 3.078], ["Si", 2.162, 8.813, 3.124], ["Si", 3.199, 1.672, 3.128], ["Ni", 4.279, 5.427, 3.367], ["Ni", 0.085, 5.383, 3.381], ["Si", 7.494, 7.518, 3.566], ["Si", 0.197, 3.008, 3.638], ["Si", 0.482, 0.36, 3.705], ["Si", 0.03, 11.189, 4.133], ["Ni", -0.901, 13.303, 4.145], ["Ni", 3.162, 13.247, 4.146], ["Si", 5.653, 1.666, 4.173], ["Ni", 5.16, 14.888, 4.326], ["Ni", 1.055, 14.953, 4.475], ["Si", 6.296, 5.368, 4.559], ["Si", 5.433, 9.927, 4.684], ["Si", 5.298, 12.549, 4.705], ["Ni", 5.489, 7.542, 4.708], ["Ni", 1.301, 7.478, 4.721], ["Si", 3.459, 4.079, 5.07], ["Si", 3.407, 6.738, 5.117], ["Ni", -0.734, 9.156, 5.207], ["Ni", 3.39, 9.1, 5.257], ["Si", 2.417, 11.243, 5.265], ["Ni", 7.725, 1.663, 5.312], ["Ni", 3.596, 1.745, 5.323], ["Ni", 1.386, 3.336, 5.677], ["Si", 0.348, 5.392, 5.677], ["Si", 3.135, 14.95, 5.682], ["Ni", 5.556, 3.325, 5.69], ["Si", 1.567, 1.086, 6.128], ["Si", 0.417, 13.59, 6.231], ["Ni", 4.475, 11.199, 6.39], ["Ni", 0.337, 11.272, 6.394], ["Si", 1.382, 9.176, 6.452], ["Si", 5.717, 15.108, 6.571], ["Ni", 6.568, 12.872, 6.629], ["Ni", 2.437, 5.401, 6.691], ["Ni", 6.547, 5.429, 6.785], ["Si", 6.76, 7.773, 6.862], ["Si", 7.563, 3.26, 6.881], ["Ni", 2.531, 12.906, 6.896], ["Ni", 4.624, 7.072, 7.021], ["Si", 6.545, 10.423, 7.063], ["Ni", 0.677, 7.118, 7.097], ["Si", 4.567, 1.886, 7.33], ["Si", 4.466, 4.508, 7.389], ["Si", 4.089, 9.28, 7.749], ["Ni", 3.779, 15.068, 7.858], ["Si", 4.681, 12.847, 7.988], ["Si", 1.804, 3.647, 8.076], ["Si", 1.326, 0.118, 8.267], ["Si", 2.856, 6.868, 8.323], ["Si", 1.228, 11.059, 8.458], ["Ni", 6.1, 14.408, 8.697], ["Si", 1.834, 14.248, 8.767], ["Ni", -0.861, 11.728, 8.795], ["Ni", 3.387, 11.27, 8.811], ["Ni", 2.05, 8.948, 8.828], ["Ni", 6.138, 8.832, 8.836], ["Si", 7.168, 4.951, 8.913], ["Si", 6.446, 1.389, 9.013], ["Si", -0.023, 7.928, 9.014], ["Ni", -0.197, 2.932, 9.037], ["Ni", 3.743, 3.007, 9.04], ["Ni", 1.019, 5.704, 9.11], ["Ni", 5.101, 5.768, 9.132], ["Ni", 4.491, 0.656, 10.158], ["Ni", 1.348, 12.566, 10.234], ["Ni", 5.427, 12.607, 10.258], ["Ni", 0.283, 0.68, 10.274], ["Si", -0.687, 13.569, 10.307], ["Ni", 0.157, 9.802, 10.309], ["Si", 2.405, 1.554, 10.348], ["Ni", 4.226, 9.571, 10.366], ["Ni", 5.883, 3.622, 10.4], ["Si", 6.297, 10.542, 10.458], ["Ni", 1.708, 3.727, 10.477], ["Ni", 7.166, 6.65, 10.493], ["Ni", 2.989, 6.754, 10.534], ["Si", 5.123, 7.537, 10.619], ["Si", 3.817, 4.613, 10.66], ["Si", 4.96, 14.886, 10.833], ["Si", 3.417, 11.76, 11.023], ["Si", 2.151, 8.855, 11.146], ["Si", 7.886, 2.744, 11.267], ["Si", 0.935, 5.814, 11.312], ["Si", 2.42, 14.155, 11.57], ["Si", 5.364, 1.949, 11.807], ["Si", 1.091, 11.096, 11.945], ["Si", -0.174, 8.124, 11.953], ["Si", 6.764, 4.992, 11.981], ["Si", 1.15, 0.137, 12.337], ["Si", 6.46, 12.335, 12.37], ["Si", 5.186, 9.298, 12.505], ["Ni", 0.319, 13.268, 12.508], ["Ni", 3.281, 0.983, 12.514], ["Ni", 4.41, 13.296, 12.526], ["Si", 2.593, 3.196, 12.529], ["Ni", 7.337, 0.969, 12.628], ["Si", 3.935, 6.301, 12.631], ["Ni", -0.975, 10.194, 12.66], ["Ni", 3.131, 10.199, 12.734], ["Ni", 4.699, 4.112, 12.737], ["Ni", 6.052, 7.18, 12.77], ["Ni", 1.86, 7.257, 12.814], ["Ni", 0.539, 4.143, 12.817], ["Ni", 2.426, 14.158, 13.936], ["Ni", 6.607, 14.118, 13.941], ["Ni", 1.224, 1.897, 13.988], ["Ni", 5.305, 1.924, 14.059], ["Ni", 5.293, 11.075, 14.068], ["Ni", 2.638, 5.044, 14.142], ["Si", 4.543, 15.036, 14.155], ["Ni", 1.112, 11.1, 14.176], ["Ni", 4.001, 8.089, 14.179], ["Si", 3.234, 12.017, 14.196], ["Ni", 6.711, 5.035, 14.212], ["Si", 7.423, 2.817, 14.213], ["Ni", -0.188, 8.108, 14.231], ["Si", 0.571, 5.944, 14.358], ["Si", 1.945, 8.976, 14.425], ["Si", 0.368, 13.249, 14.775], ["Si", 3.234, 0.994, 14.787], ["Si", -0.95, 10.216, 14.942], ["Si", 4.648, 4.111, 14.978], ["Si", 6.023, 7.188, 15.023]], "upper_crystal": {"fills_the_heights_above_A": 15.261, "vectors_A": [[-1.3541, -3.0589, 0.0], [6.9116, -3.0589, 0.0], [-3.16, 1.3985, 3.7652]], "atoms_A": [["Ni", -1.374, 17.719, 16.404], ["Ni", 1.356, 14.682, 16.461], ["Ni", 2.478, 14.185, 14.119], ["Ni", -0.252, 17.223, 14.061], ["Si", 1.439, 16.474, 18.039], ["Si", -0.664, 15.576, 15.62], ["Si", -0.335, 15.43, 12.483], ["Si", 1.768, 16.328, 14.902]]}}, "notes_on_the_results": {"doubts": ["Atoms in the middle between the two boundaries lie up to 0.2 Å from the crystal's sites, so the junction is strained where it meets the perfect crystals, and a longer cell may give other values.", "In r²SCAN, PBEsol and LAK: a crystal's potential in the slab strays from its bulk's by over 0.15 eV somewhere, so the slab may be too short."]}, "run_times": ["r²SCAN relaxation of the bulk, in our DFT code (8 atoms): 39 s on 16 vCPUs (AMD EPYC).", "search for the boundary's low forms, on the learned potentials PET-MAD-XS and PET-MAD, 5 runs: 5,553 to 7,972 s each on 32 vCPUs (AMD EPYC, Intel Xeon).", "anneals by molecular dynamics, and relaxations with a learned potential, and not DFT, 3 runs (320 to 340 atoms): 590 to 876 s each on one shared H100.", "r²SCAN relaxation of a form of the boundary, in our DFT code, 23 runs (320 to 340 atoms): 12 to 20 s each on one H200.", "r²SCAN single points of the grains' perfect crystals, in our DFT code, 2 runs (8 atoms): 6 to 15 s each on one H200.", "r²SCAN single point of the bicrystal, in our DFT code, 2 runs (320 to 324 atoms): 67 s each on one H200.", "PBEsol relaxation of the bulk, in our DFT code (8 atoms): 23 s on 16 vCPUs (AMD EPYC).", "PBEsol single point of the bicrystal, in our DFT code (320 atoms): 29 s on one H200.", "PBEsol single points of the grains' perfect crystals, in our DFT code (8 atoms): 13 s on one H200.", "RPBE relaxation of the bulk, in our DFT code (8 atoms): 23 s on 16 vCPUs (AMD EPYC).", "RPBE single point of the bicrystal, in our DFT code (320 atoms): 28 s on one H200.", "RPBE single points of the grains' perfect crystals, in our DFT code (8 atoms): 17 s on one H200.", "r²SCAN transmission in our DFT code, 2 runs (481 to 483 atoms): 219 to 230 s each on one H200.", "PBEsol transmission in our DFT code (481 atoms): 202 s on one H200.", "LAK transmission in our DFT code (481 atoms): 283 s on one H200."]}